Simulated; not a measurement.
{"material": "amorphous SiO₂/largely crystalline HfO₂ with an oxide layer of 75% Ba and 25% Gd", "family": "dipole layers between amorphous silica and largely crystalline hafnia", "design": {"dopant": "Gd", "codopant": "Ba", "share": 75}, "added_cations_1e14_per_cm2": {"Ba": 5.44, "Gd": 1.81}, "method": "Learned potentials made this structure. NEP89 quenched the two films, and PET-MAD relaxed them, and then, with every mass set to 25 u, melted the middle of the stack at 5000 K, held it at 3200 K for 4.5 ps, cooled it to 1400 K in 9 ps and then to 100 K, and relaxed it. r²SCAN in VASP at 420 eV (PAW, Γ point, dipole correction) then relaxed it for up to 12 steps, towards 0.12 eV/Å. Atoms tagged 0 stayed where the potentials put them, and those tagged 2 moved as one body. A threshold shift is the vacuum step of a blank, which is the same stack with a layer of HfO₂, less this stack's. The learned potential is poor for open 4f shells, so it melted Y in place of Gd, and only the DFT relaxation tells the two apart. There Gd is trivalent, with its 4f electrons held in the core, so their levels are left out of the gap. Our DFT code has no PAW file of Eu, Gd or Yb with 4f in the core, so VASP calculated these cells. The undoped ones are our DFT code's.", "check_against_measurements": "This method missed its check: for six elements, differences between mean shifts were 0.32 V off, where 0.25 was allowed and predicting no change gives 0.44. That supports a large change's direction, and not its size. The other quantities are unchecked. No measured shift was compared for Ba. Measured with Gd alone, in other stacks: about −0.35 V from a cap of unknown dose, though +0.11 V without the gate's silicon overlayer (Caraveo-Frescas et al., Applied Physics Letters, 2012).", "limits": "There is no silicon channel, gate metal or fixed charge, and the layer was put at the interface by hand. The potentials have no explicit long-range electrostatics. PET-MAD's energies favour large dipoles more than r²SCAN's do, so it probably exaggerates differences between layers. The slab's free faces can set its gap. The melt's height is fixed by an assumed volume for each oxide, which the added thickness mostly repeats.", "note": "This is one small glass. Its step scatters from glass to glass by 0.6 to 1.2 V, depending on the layer, so only the mean of many is a prediction. A state's shares are of its weight inside VASP's PAW spheres, and another division would give other shares.", "zero_of_the_shifts": "The blank only adds HfO₂ to HfO₂, which should shift nothing, yet its vacuum step lies 0.26 ± 0.05 V from that of the stack with no layer, for an unknown cause. So the zero of these shifts is unsure by about that much, and those from the blank were mostly more negative than the measured ones.", "threshold_shift_of_all_cells_V": {"mean": -1.005, "standard_error": 0.079, "cells": 126, "mean_from_the_stack_with_no_layer": -0.74}, "r2SCAN": {"vacuum_step_hafnia_less_silica_eV": 0.499, "slab_gap_eV": 3.606, "highest_filled_state_shares": {"O": 0.91, "Si": 0.0, "Hf": 0.06, "Ba": 0.02, "Gd": 0.02}, "lowest_empty_state_shares": {"O": 0.51, "Si": 0.32, "Hf": 0.07, "Ba": 0.07, "Gd": 0.03}, "threshold_shift_V": -2.126, "largest_force_left_eV_per_angstrom": 0.295, "dopants": {"Ba": {"effective_coordination_number": 5.02, "oxygen_bond_angstrom": 2.672, "share_of_its_oxygens_on_Si": 0.48, "share_of_its_oxygens_on_Hf": 0.48}, "Gd": {"effective_coordination_number": 4.79, "oxygen_bond_angstrom": 2.239, "share_of_its_oxygens_on_Si": 0.33, "share_of_its_oxygens_on_Hf": 0.56}}, "Si_O_Si_bridges": 44, "oxygens_on_one_Si": 8, "O_O_bonds": 0}, "structure_from_the_learned_potentials": {"cell_angstrom": [10.5, 10.5, 30.0], "elements": "O O O Si O Si Si Si O O O O O O Si O Si Si O O O O O O Si O Si O O Si Si Si O Si O O O Si Si O O O O O O O O Si O O O Si O Si O O O O O O Si O Si O Si O Si O Si O Si O O O O O O O Hf O O O O O O Hf Hf Hf O Hf O Hf O O Hf O O O O O O O O O O Hf O O Hf O O O O Hf O Hf Hf O O O O Hf O Hf O O Hf O O O Hf Hf O O Hf Hf Hf Hf O Hf Hf O O Hf Ba Ba Ba Gd O O Gd Ba O Ba O O O O O Ba O", "tags": "10100011111111100111100011000101010111110011101110101110000000100111000011211211212212221111122212121121122211221111222221211221111121222221222111111111111111111", "positions_angstrom": [[3.851, 7.822, 10.923], [4.009, 0.845, 5.951], [2.193, 4.587, 14.293], [4.506, 9.771, 6.066], [3.148, 3.468, 6.418], [2.521, 4.906, 7.015], [3.373, 4.972, 9.952], [8.954, 2.989, 9.39], [5.773, 0.959, 13.5], [8.919, 7.271, 13.143], [8.442, 0.702, 10.907], [8.913, 8.764, 10.221], [2.188, 5.826, 10.674], [6.573, 6.306, 14.131], [5.274, 2.188, 12.568], [4.399, 2.02, 8.311], [7.486, 9.611, 6.257], [3.822, 2.006, 9.907], [4.132, 2.945, 13.402], [2.611, 1.028, 10.443], [7.297, 9.523, 12.391], [7.993, 0.663, 6.116], [10.472, 0.589, 6.5], [8.596, 8.468, 5.843], [7.721, 9.737, 10.845], [8.156, 5.122, 12.192], [9.773, 7.464, 6.399], [3.448, 8.718, 5.355], [9.188, 4.302, 8.528], [2.579, 3.074, 13.916], [3.411, 1.947, 7.013], [7.504, 6.556, 12.866], [0.634, 7.739, 5.509], [9.656, 1.57, 11.512], [2.069, 1.305, 7.672], [7.836, 10.248, 14.848], [1.726, 2.617, 12.565], [6.644, 10.046, 13.801], [2.256, 7.432, 11.171], [7.683, 3.286, 10.347], [2.666, 6.396, 6.307], [0.243, 10.16, 8.896], [1.068, 8.099, 10.237], [3.144, 3.432, 10.237], [1.812, 7.457, 12.694], [9.349, 5.873, 6.326], [6.289, 9.726, 10.028], [1.97, 1.074, 11.968], [2.82, 0.218, 12.968], [8.902, 1.745, 8.394], [5.021, 1.819, 11.009], [9.834, 4.478, 7.04], [4.806, 5.437, 10.534], [7.786, 3.594, 11.94], [10.2, 2.637, 10.39], [1.863, 9.152, 7.195], [10.144, 7.732, 7.976], [6.03, 9.548, 5.484], [9.42, 3.087, 6.234], [0.948, 4.583, 7.188], [9.185, 1.55, 6.794], [3.348, 5.159, 8.372], [5.265, 7.0, 10.558], [7.209, 9.273, 7.82], [2.166, 7.961, 6.08], [6.433, 3.295, 12.694], [10.312, 8.653, 9.345], [8.982, 2.629, 12.589], [1.078, 0.036, 7.556], [4.611, 9.432, 7.663], [5.838, 8.989, 8.618], [5.655, 7.423, 9.006], [4.752, 0.784, 16.97], [3.283, 6.006, 18.92], [1.652, 4.311, 24.593], [5.903, 2.565, 18.921], [8.645, 9.61, 18.869], [4.09, 0.802, 24.643], [9.783, 0.805, 19.398], [8.62, 2.536, 18.909], [1.687, 2.564, 22.636], [8.632, 5.971, 18.934], [1.65, 0.811, 24.59], [6.903, 7.805, 24.594], [0.608, 2.598, 18.975], [5.528, 4.305, 23.12], [0.28, 4.307, 23.118], [8.196, 6.054, 24.218], [0.528, 4.27, 21.026], [7.148, 2.528, 20.505], [5.881, 9.454, 18.942], [1.961, 6.023, 20.499], [3.058, 7.808, 20.649], [4.093, 4.304, 24.644], [5.528, 0.803, 23.121], [9.341, 0.806, 24.645], [0.717, 9.728, 18.959], [1.689, 9.555, 22.636], [2.136, 9.322, 15.451], [9.344, 4.306, 24.643], [0.532, 0.828, 20.993], [0.53, 7.782, 20.843], [9.659, 2.558, 22.828], [4.573, 4.289, 17.125], [8.295, 7.811, 20.627], [8.194, 9.553, 24.219], [9.664, 9.559, 22.83], [4.411, 2.553, 22.83], [7.178, 9.528, 20.49], [3.07, 4.282, 20.709], [6.938, 6.056, 22.634], [9.662, 6.056, 22.824], [3.305, 9.578, 18.881], [4.589, 4.346, 19.156], [5.794, 7.806, 20.98], [9.752, 4.273, 19.464], [8.193, 2.556, 24.22], [4.413, 9.552, 22.828], [6.939, 9.55, 22.637], [6.903, 4.308, 24.59], [1.652, 7.804, 24.587], [4.546, 0.812, 19.018], [1.689, 6.052, 22.631], [9.815, 7.718, 19.116], [0.636, 5.815, 18.969], [4.413, 6.053, 22.827], [0.277, 0.809, 23.12], [5.799, 0.805, 20.87], [3.092, 0.808, 20.686], [5.808, 4.281, 20.932], [2.0, 9.594, 20.535], [2.015, 2.542, 20.503], [9.344, 7.804, 24.64], [8.338, 0.792, 20.786], [0.28, 7.805, 23.115], [5.531, 7.803, 23.12], [2.944, 6.053, 24.216], [2.943, 2.555, 24.219], [4.093, 7.803, 24.644], [7.188, 6.078, 20.511], [2.944, 9.552, 24.218], [6.936, 2.554, 22.637], [6.9, 0.804, 24.59], [4.53, 7.734, 19.16], [6.929, 8.595, 16.687], [0.308, 5.256, 12.593], [10.415, 9.099, 14.068], [3.686, 0.187, 15.037], [6.5, 7.104, 11.59], [0.354, 0.588, 11.98], [1.986, 8.558, 17.34], [2.084, 3.981, 17.0], [8.307, 4.277, 20.832], [6.275, 2.761, 16.358], [5.437, 9.176, 14.459], [10.394, 7.858, 17.205], [4.196, 7.788, 17.126], [3.342, 2.554, 18.892], [5.868, 6.105, 18.998], [4.155, 6.781, 14.621], [2.434, 2.095, 15.178]]}, "structure_after_r2SCAN": {"cell_angstrom": [10.5, 10.5, 30.0], "elements": "O O O Si O Si Si Si O O O O O O Si O Si Si O O O O O O Si O Si O O Si Si Si O Si O O O Si Si O O O O O O O O Si O O O Si O Si O O O O O O Si O Si O Si O Si O Si O Si O O O O O O O Hf O O O O O O Hf Hf Hf O Hf O Hf O O Hf O O O O O O O O O O Hf O O Hf O O O O Hf O Hf Hf O O O O Hf O Hf O O Hf O O O Hf Hf O O Hf Hf Hf Hf O Hf Hf O O Hf Ba Ba Ba Gd O O Gd Ba O Ba O O O O O Ba O", "tags": "10100011111111100111100011000101010111110011101110101110000000100111000011211211212212221111122212121121122211221111222221211221111121222221222111111111111111111", "positions_angstrom": [[3.836, 7.697, 10.919], [4.009, 0.845, 5.951], [2.001, 4.021, 14.274], [4.506, 9.771, 6.066], [3.148, 3.468, 6.418], [2.521, 4.906, 7.015], [3.348, 4.88, 9.947], [8.976, 2.985, 9.389], [5.563, 0.629, 13.398], [8.867, 7.113, 13.064], [8.46, 0.657, 10.827], [8.935, 8.711, 10.197], [2.165, 5.725, 10.673], [6.642, 6.023, 14.152], [5.289, 1.97, 12.554], [4.399, 2.02, 8.311], [7.486, 9.611, 6.257], [3.843, 1.928, 9.881], [4.161, 2.842, 13.3], [2.727, 0.799, 10.263], [7.369, 9.438, 12.338], [7.993, 0.663, 6.116], [10.472, 0.589, 6.5], [8.596, 8.468, 5.843], [7.747, 9.695, 10.796], [8.144, 4.902, 12.258], [9.773, 7.464, 6.399], [3.448, 8.718, 5.355], [9.188, 4.302, 8.528], [2.594, 2.616, 13.76], [3.411, 1.947, 7.013], [7.48, 6.35, 12.848], [0.634, 7.739, 5.509], [9.752, 1.454, 11.378], [2.069, 1.305, 7.672], [7.599, 10.024, 14.847], [1.859, 2.184, 12.362], [6.51, 9.763, 13.697], [2.236, 7.336, 11.182], [7.723, 3.192, 10.383], [2.666, 6.396, 6.307], [0.243, 10.16, 8.896], [1.112, 8.057, 10.192], [3.102, 3.329, 10.195], [1.682, 7.302, 12.666], [9.349, 5.873, 6.326], [6.296, 9.716, 10.018], [2.011, 0.664, 11.74], [2.705, -0.381, 12.658], [8.902, 1.745, 8.394], [5.05, 1.761, 10.965], [9.834, 4.478, 7.04], [4.802, 5.333, 10.483], [7.861, 3.367, 11.996], [10.264, 2.592, 10.317], [1.863, 9.152, 7.195], [10.144, 7.732, 7.976], [6.03, 9.548, 5.484], [9.42, 3.087, 6.234], [0.948, 4.583, 7.188], [9.185, 1.55, 6.794], [3.348, 5.159, 8.372], [5.253, 6.901, 10.548], [7.209, 9.273, 7.82], [2.166, 7.961, 6.08], [6.589, 2.881, 12.797], [10.346, 8.634, 9.347], [9.149, 2.456, 12.55], [1.078, 0.036, 7.556], [4.611, 9.432, 7.663], [5.838, 8.989, 8.618], [5.655, 7.423, 9.006], [4.536, -0.094, 16.728], [2.906, 5.075, 18.549], [1.262, 3.367, 24.205], [5.498, 1.66, 18.657], [8.268, 8.706, 18.53], [3.7, -0.142, 24.254], [9.401, -0.124, 19.057], [8.217, 1.611, 18.522], [1.297, 1.62, 22.248], [8.237, 5.012, 18.578], [1.26, -0.133, 24.201], [6.513, 6.861, 24.205], [0.21, 1.658, 18.628], [5.138, 3.361, 22.731], [-0.11, 3.363, 22.729], [7.806, 5.11, 23.829], [0.146, 3.334, 20.648], [6.787, 1.601, 20.17], [5.512, 8.491, 18.585], [1.583, 5.098, 20.133], [2.665, 6.883, 20.259], [3.703, 3.36, 24.255], [5.138, -0.141, 22.732], [8.951, -0.137, 24.257], [0.317, 8.795, 18.63], [1.299, 8.611, 22.247], [1.584, 9.044, 15.394], [8.954, 3.362, 24.255], [0.15, -0.109, 20.62], [0.15, 6.83, 20.476], [9.269, 1.614, 22.439], [4.307, 3.422, 16.795], [7.905, 6.874, 20.228], [7.804, 8.61, 23.83], [9.274, 8.615, 22.441], [4.021, 1.61, 22.442], [6.798, 8.595, 20.124], [2.675, 3.355, 20.32], [6.548, 5.112, 22.246], [9.272, 5.112, 22.436], [2.925, 8.684, 18.556], [4.223, 3.435, 18.825], [5.408, 6.869, 20.607], [9.363, 3.337, 19.123], [7.803, 1.612, 23.832], [4.023, 8.609, 22.439], [6.549, 8.606, 22.248], [6.513, 3.364, 24.202], [1.262, 6.86, 24.199], [4.174, -0.112, 18.726], [1.299, 5.108, 22.243], [9.43, 6.75, 18.781], [0.242, 4.881, 18.613], [4.023, 5.109, 22.439], [-0.113, -0.135, 22.732], [5.421, -0.153, 20.498], [2.702, -0.109, 20.352], [5.425, 3.391, 20.562], [1.619, 8.678, 20.184], [1.631, 1.611, 20.151], [8.954, 6.86, 24.252], [7.952, -0.124, 20.416], [-0.11, 6.861, 22.727], [5.141, 6.859, 22.732], [2.554, 5.109, 23.827], [2.553, 1.611, 23.83], [3.703, 6.859, 24.256], [6.79, 5.148, 20.14], [2.554, 8.608, 23.829], [6.546, 1.61, 22.249], [6.51, -0.14, 24.202], [4.142, 6.844, 18.804], [6.824, 7.89, 16.332], [0.296, 5.167, 12.706], [10.203, 9.06, 13.787], [3.466, -0.614, 14.821], [6.501, 6.926, 11.579], [0.368, 0.346, 11.691], [1.545, 7.719, 16.963], [1.699, 3.02, 16.784], [7.918, 3.336, 20.464], [6.217, 1.776, 16.27], [5.386, 8.724, 14.158], [9.942, 6.959, 16.865], [3.741, 6.974, 16.777], [2.967, 1.618, 18.546], [5.478, 5.206, 18.625], [4.334, 5.401, 14.967], [2.52, 1.46, 14.855]]}, "run_times": ["melt and quench of 2 cells with the learned potential PET-MAD, 64 runs (161 atoms): 1,948 to 7,378 s each on 4 vCPUs (AMD EPYC, Intel Xeon).", "r²SCAN relaxation in VASP, 126 runs (161 atoms): 1,208 to 7,001 s each on 16 vCPUs (AMD EPYC, Intel Xeon).", "HSE06 single point in VASP, 4 runs (161 atoms): 1,937 to 2,268 s each on 16 vCPUs (AMD EPYC)."]}